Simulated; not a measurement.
{"formula": "LaPd2Zn5", "space_group": "Immm", "property": "optical response and colour of a metal", "method": {"name": "r²SCAN", "program": "dft", "known_error": "In our tests on 21 metals, its reflectance near 633 nm missed the measured one by 4 percentage points in the median, but by 19 to 28 in copper, TiN and AuAl₂, and in an earlier test by 38 in VN."}, "notes": ["The spectrum is that of independent particles, without local fields or spin–orbit coupling. The free electrons' damping isn't calculated, but taken as 0.1 eV. The transitions between bands are smeared by 0.1 eV, and their lifetimes, which would smooth peaks and dips, are left out.", "A reflectance is a flat surface's at normal incidence, and the colour is that of its mirror reflection in daylight. They and ε are means over polarisations. The film is free-standing and has that mean ε, and the sunlight is AM1.5G. The sphere is far smaller than the wavelength, and a value for a range is a mean over photon energy.", "r²SCAN misplaces the f levels of La, so the transitions from or to them are unreliable.", "The lowest plasmon is taken as the first energy at which ε₁ rises through zero with an ε₂ under 2, or under 5 if that zero is sharp. The strongest peak of energy loss can lie far higher. Over 8 eV ε₁ often grazes zero, so the plasmon can be many eV wide, and another zero could have counted. Its energy hasn't been tested against measurement."], "structure": {"cell": {"a": 4.023, "b": 7.317, "c": 9.718}, "sites": [["La", "2a", 0, 0, 0], ["Pd", "4j", 0.5, 0, 0.2444], ["Zn", "2d", 0.5, 0, 0.5], ["Zn", "8l", 0, 0.1807, 0.3558]], "relaxed_in": "r²SCAN", "starting_structure": "a calculated one from the Alexandria database"}, "values": {"unscreened_plasma_energy_of_free_electrons_eV": 5.29, "least_unscreened_plasma_energy_over_polarisations_eV": 4.15, "polarisation_of_plasmon_and_onset": "along a", "lowest_plasmon_eV": 11.5, "interband_onset_eV": null, "reflectance_percent": {"450 nm": 64, "550 nm": 73, "633 nm": 77, "650 nm": 77}, "permittivity_at_633_nm": {"ε1": -18, "ε2": 13}, "interband_ε2": {"0.5 eV": 100, "0.75 eV": 69, "1 eV": 51, "1.25 eV": 36, "1.5 eV": 30, "2 eV": 12, "3 eV": 6.1, "5 eV": 5.2}, "plasmonic_quality_−ε1/ε2_at_633_nm": 1.3, "colour_CIELAB": {"L*": 88, "a*": 0, "b*": 7, "C*": 7}, "sunlight_absorbed_by_an_opaque_piece_percent": 26, "daylight_through_a_10_nm_film_percent": 31, "width_of_hyperbolic_range_eV": 0.0, "absorption_of_a_small_sphere_in_water_um2_per_um3": {"400 to 700 nm": 24, "700 to 1350 nm": 2.7}, "mean_interband_ε2_from_800_to_2500_nm": 54}, "ground_state": {"method": "r²SCAN", "program": "dft", "energy_above_hull_meV_per_atom": 72, "magnetic_order": "none"}, "notes_on_the_results": {"notes": ["The free electrons' plasma energy is 5.29 eV (5.9 along a, 4.2 along b and 5.6 along c). The plasmon is given for light polarised along a, where the crystal conducts best. That polarisation's ε₁ first rises through zero at 6.96 eV, but with an ε₂ of 3.3 that is too damped to count as a plasmon. With such a loss a zero counts only if its width is under a fifth of its energy, and this one's width is 6.80 eV. The lowest zero that is sharp, or has little loss, is the plasmon at 11.50 eV.", "Up to 8 eV, the mean ε₂ of the transitions between bands has a local peak of 8.5 at 4.2 eV. For light polarised along a, the ε₂ of the transitions between bands is already over 1 at 0.3 eV, the lowest energy that is looked at, so no onset is given. A clear window, in which it stays under 1 just above the plasmon, is looked for only where the plasmon lies under 5 eV.", "At 633 nm, by axis, ε is −26 + 14i along a, −13 + 16i along b and −15 + 11i along c. Depending on the polarisation, it reflects 84% along a, 70% along b and 76% along c, a contrast of 14 points.", "The absorption of a small sphere of it in water has no strong, clear peak between 0.5 and 5 eV, but rises to 99 μm² per μm³ by 5 eV. The sphere's plasmon needs ε₁ near −3.5 and a small ε₂.", "From 3.43 eV to 3.91 eV, ε₁ is negative for one polarisation and positive for another, and that is the widest of several such stretches. But to count as hyperbolic it has to be larger in size than ε₂ in both, and no such range is 0.05 eV wide. Within that stretch it comes nearest at 3.56 eV, where ε is −2.8 + 5.6i along a, −2.6 + 7.7i along b and 0.62 + 6.4i along c."]}, "run_times": {"this_property": ["r²SCAN single point with independent-particle optics (8 atoms, 432 k-points, 216-point k-mesh for the optics, 121 bands, k·p interpolation between the k-points): 1.8 min on 4 vCPUs (AMD EPYC)."]}}